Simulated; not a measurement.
{"formula": "AgCuAl2O4", "space_group": "P-6m2", "property": "point defect", "of": {"defect": "Ag on Cu's site"}, "method": {"name": "r²SCAN supercell at one k-point, searched from several starting structures in PBEsol, corrected for its size, and set against HSE06's band edges", "program": "VASP 6.6.1, with our DFT code for the band edges and the permittivity, and pydefect 0.10.1 for the correction", "known_error": "This sort of defect wasn't checked systematically, but donors' levels deeper than 0.1 eV were 0.4 eV from measured ones on average, and anion vacancies' 0.6 eV; formation energies were 0.5 eV off for Schottky and Frenkel pairs, nearly all in halides, and a like calculation of neutral oxygen vacancies was 0.8 eV off."}, "notes": ["Charges from +2 to −2 were calculated, in a supercell of 96 atoms whose images lie 9.9 Å apart. There, at one mean-value k-point, away from Γ, VASP relaxed eleven defect structures with PBEsol, and then, with r²SCAN, the best at each charge that the defect held. A relaxation stops, often at its first step in the second functional, once it is predicted to gain under 4 meV more in the first or 8 meV in the second, and that gain is counted. One that runs out of steps may have up to 50 meV left. The size correction (after Kumagai and Oba) uses a static permittivity of 7.4 to 10.7 by axis.", "Where Ag has a partly filled d or f shell, its levels are less sure, since r²SCAN misplaces such a shell.", "O₂ is taken as no richer than at 1000 K and 1 bar, and all else is at 0 K.", "An electron that might trap itself beside it wasn't sought. Only the nearest neighbours are listed, so longer bonds may be left out.", "The remaining notes are on the crystal's structure and ground state.", "r²SCAN binds monovalent Cu in oxides too weakly against divalent Cu and the metal, by about 0.1 eV for each Cu atom in our test against measurement. So it makes Cu₂O unstable against CuO and Cu, though the real one is stable.", "r²SCAN puts Cu's and Ag's filled d levels too high, so such a compound's gap is typically 0.8 to 1.5 eV too narrow, and can close."], "values": {"host_band_gap_eV": 2.34, "stable_charges": [0], "transition_levels": [], "formation_energy_with_fermi_level_at_valence_band_top_eV": {"0": 0.21}, "formation_energy_with_fermi_level_in_mid_gap_eV": 0.21, "growth_for_these_energies": {"favours_the_defect": "most", "chemical_potentials_from_elements_at_0_K_eV": {"Ag": 0.0, "Cu": -0.44}, "in_equilibrium_with": ["the phases into which the crystal would decompose, in its place", "elemental Ag", "O₂ gas at 1000 K and 1 bar", "solid Al₂O₃ from the Materials Project"]}, "opposite_growth": {"chemical_potentials_from_elements_at_0_K_eV": {"Ag": 0.0, "Cu": -0.22}, "in_equilibrium_with": ["the phases into which the crystal would decompose, in its place", "solid CuAlO₂ from the Materials Project"], "adds_to_formation_energy_eV": 0.22}}, "structure": {"cell": {"a": 2.864, "c": 11.775}, "sites": [["Ag", "1a", 0, 0, 0], ["Cu", "1d", "1/3", "2/3", 0.5], ["Al", "2i", "2/3", "1/3", 0.2606], ["O", "2g", 0, 0, 0.1794], ["O", "2h", "1/3", "2/3", 0.3421]], "relaxed_in": "r²SCAN", "starting_structure": "a calculated one from the Open Quantum Materials Database"}, "ground_state": {"method": "r²SCAN", "program": "our DFT code", "energy_above_hull_meV_per_atom": 27, "magnetic_order": "none"}, "notes_on_the_results": {"notes": ["Aligned by the mean electrostatic potential, HSE06's valence-band top lies 0.83 eV below r²SCAN's, and its conduction-band bottom 0.20 eV above r²SCAN's, whose gap is 1.31 eV with the supercell's settings. Unless it is said below, a deep level stays put while those edges move, so its depth changes by that edge's shift.", "The defect is neutral at every Fermi level, with no level in the gap.", "At a charge of 0, it has 2 O at 2.01 Å, where Cu had 2 O at 1.86 Å.", "These energies put the crystal 27 meV per atom above its competing phases of other formulas, which is within the functional's error, so it is taken as level with them, which narrows the chemical potentials' range or fixes them."]}, "run_times": {"this_property": ["Our DFT code, r²SCAN single point (8 atoms, 128 k-points): 7 s on 4 vCPUs (AMD EPYC).", "Our DFT code, HSE06 single point with band energies (8 atoms, 300 k-points, bands at 4 k-points): 55 s on 16 vCPUs (AMD EPYC).", "Our DFT code, r²SCAN single point with band energies (8 atoms, 300 k-points, bands at 4 k-points): 6 s on 4 vCPUs (AMD EPYC).", "Our DFT code, r²SCAN DFPT Γ-point phonons, permittivity and Born charges with their ground state (8 atoms, 300 k-points, further k-points of its own for the field's response): 18 s on 16 vCPUs (AMD EPYC).", "pydefect, finite-size charge corrections, 10 runs: 2 to 3 s each on 4 vCPUs (AMD EPYC), summing to 26 s.", "Its runs, timed or not, include those on the perfect crystal, and any on an element, but not those behind its hull of competing phases."]}}